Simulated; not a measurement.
{"formula": "Ba4PtTi2O10", "space_group": "Cmce", "property": "point defect", "of": {"defect": "Ti on Pt's site"}, "method": {"name": "HSE06 supercell at one k-point, with the atoms held where r²SCAN left them after a search in PBEsol, and corrected for its size", "program": "VASP 6.6.1, with our DFT code for the band gap and the permittivities, and pydefect 0.10.1 for the correction"}, "notes": ["Charges from +2 to −2 were calculated, in a supercell of 102 atoms whose images lie 11.0 Å apart. There, at one mean-value k-point, away from Γ, VASP relaxed 16 defect structures with PBEsol, and then, with r²SCAN, the best at each charge that the defect held. A relaxation stops, often at its first step in the second functional, once it is predicted to gain under 4 meV more in the first or 8 meV in the second, and that gain is counted. One that runs out of steps may have up to 50 meV left. The size correction (after Kumagai and Oba) uses a static permittivity of 17 to 35 by axis.", "An electron that might trap itself beside it wasn't sought. This Ti has no valence electron left to give once the defect's charge is 0, so at +2 the further holes are on the host's atoms. Only the nearest neighbours are listed, so longer bonds may be left out.", "In such a compound of Pt and Ti, HSE06's gap may be too wide as well as too narrow, and the levels' depths err with it.", "The remaining notes are on the crystal's structure and ground state.", "In our tests on compounds of Rh, Ir, Pd, Pt or Au with oxygen or a halogen, the gap in r²SCAN was typically 30 to 50% narrower than HSE06's, which may itself be too wide.", "With spin–orbit coupling a gap in r²SCAN is usually too narrow, so it needn't be nearer the real one than the gap without."], "caution": "Some of these results are doubtful; see the notes after them.", "values": {"host_band_gap_eV": 3.71, "stable_charges": null, "transition_levels": [{"charges": "+2/0", "above_valence_band_eV": null, "below_conduction_band_eV": null}]}, "structure": {"cell": {"a": 5.786, "b": 13.403, "c": 13.134}, "sites": [["Ba", "8f", 0, 0.0306, 0.3593], ["Ba", "8f", 0, 0.2346, 0.1049], ["Pt", "4a", 0, 0, 0], ["Ti", "8f", 0, 0.1368, 0.8444], ["O", "8e", 0.25, 0.3767, 0.25], ["O", "8f", 0, 0.0352, 0.151], ["O", "8f", 0, 0.2302, 0.351], ["O", "16g", 0.2251, 0.1095, 0.9615]], "relaxed_in": "r²SCAN", "starting_structure": "a calculated one from the Materials Project"}, "ground_state": {"method": "r²SCAN", "program": "our DFT code", "energy_above_hull_meV_per_atom": 0, "magnetic_order": "none"}, "notes_on_the_results": {"notes": ["VASP then ran HSE06 on five of the defect's structures and on the perfect cell, with the atoms held. Those are the states that were stable in r²SCAN or might become so, with any other spin that lay lowest in PBEsol but that neither of the two could hold, and the hybrid hasn't tested any other charge. The valence-band top is the perfect cell's highest level, moved by r²SCAN's step from its k-point to the true top, and the gap of 3.7 eV is HSE06's by our DFT code. These values leave out spin–orbit coupling, which narrows the ground state's gap by 0.11 eV.", "The study in r²SCAN has these doubts. A hole traps itself beside it by 0.05 eV, and in the perfect crystal by 0.55 eV, so the defect hardly binds it, and the energy and levels at a charge of +1 aren't counted. The hybrid ran only on its structures, so a level beside a charge of +1 isn't settled here either.", "A charge of −1 isn't counted, since its last carriers are probably the band's own, which only so small a cell holds near the defect.", "As the Fermi level rises through the gap, the defect's charge seems to go from +2 to 0, then −1. (+2/0) isn't settled, and came out 0.11 eV above the valence-band top and 3.59 eV below the conduction-band bottom. It takes more than one electron at once, but there the charge +1 lies 0.09 eV higher, so near that a negative U isn't shown. (0/−1) isn't settled, and came out 3.69 eV above the valence-band top and 0.01 eV below the conduction-band bottom.", "Counting from the valence-band top, the study from r²SCAN's energies, in the same gap, has (+1/0) at 0.05 eV. That study's energy at a charge of +1 isn't plain r²SCAN's, whose self-interaction tends to spread a carrier. The trapped hole's energy is taken from its orbital, as calculated in the same structure without that carrier. Not all of that study's levels are settled.", "At a charge of 0, it has 6 O at 1.96 to 1.99 Å, where Pt had 6 O at 2.03 Å. At a charge of −1, with one unpaired electron and 70% of the atoms' spin on three Ti, it has 6 O at 1.98 Å, where Pt had 6 O at 2.03 Å. At a charge of +2, it has 6 O at 1.83 to 2.14 Å, where Pt had 6 O at 2.03 Å, and two O have formed a bond of 1.53 Å.", "At a charge of −1, HSE06 leaves a force of 1.3 eV/Å, net of any in the perfect cell, on an atom, so that state might gain up to some tenths of an eV by relaxing.", "Where Ti has a partly filled d or f shell, its levels are less sure, since its structures and spins come from semilocal functionals, and a hybrid too can misplace such a shell. That near the valence-band top, and at so high a charge, (+2/0) may not lie in the gap at all, given the error of the correction for the cell's size.", "The remaining notes are on the crystal's structure and ground state.", "The ground state's band edges weren't searched for again with spin–orbit coupling, so its gap with that may be too wide."], "on_the_method": {"known_error": "This sort of defect wasn't checked systematically, but donors' levels deeper than 0.1 eV were 0.3 eV from measured ones on average, and anion vacancies' 0.5 eV."}}, "run_times": {"this_property": ["Our DFT code, HSE06 single point with band energies (34 atoms, 24 k-points, bands at 1 k-point): 3.3 min on 32 vCPUs (AMD EPYC).", "Our DFT code, r²SCAN single point with band energies (34 atoms, 75 k-points, bands at 4 k-points): 15 s on 16 vCPUs (AMD EPYC).", "Our DFT code, r²SCAN DFPT Γ-point phonons, permittivity and Born charges with their ground state (34 atoms, 30 k-points, further k-points of its own for the field's response): 3.3 min on 16 vCPUs (AMD EPYC).", "pydefect, finite-size charge corrections, 25 runs: 2 to 7 s each on 4 vCPUs, summing to 85 s.", "Its runs, timed or not, include those on the perfect crystal, and the semilocal search for the defect's structures."]}}